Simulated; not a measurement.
{"formula": "Gd4Zr3O12", "space_group": "P1", "property": "piezoelectric response", "method": {"name": "r²SCAN, from the Berry phases and stresses of strained cells, the Born charges and the vibrations at Γ, at 0 K, with those charges from Berry phases, and with the electronic permittivity in HSE06, in its magnetic order", "program": "dft", "known_error": "In our tests of r²SCAN on three crystals like wurtzite, d₃₃ was 2 to 20% from the measured one, and a soft crystal's coefficients, or those whose electrons' and atoms' parts largely cancel, can be much further off; none of those tests was on a magnet."}, "notes": ["Perturbation theory here doesn't take r²SCAN with spin, so the electronic permittivity, on which k² and g rest in part, is HSE06's. In our tests HSE06's electronic permittivity was 5% below the measured one in MnO, and 7 to 25% below PBEsol+U's in four oxides.", "The coefficients are the independent ones of one domain, in Voigt's notation, with x along a and y in the plane of a and b. e is for a held strain, and d for a free crystal.", "The remaining notes are on the crystal's structure and ground state.", "The gap in r²SCAN is typically 20 to 30% too narrow, by our tests.", "r²SCAN can choose the wrong magnetic order, or give one to a crystal that really has none."], "caution": "The crystal's structure or ground state is in some doubt; see the notes after the results.", "values": {"largest_longitudinal_e_C_per_m2": 1.2, "largest_longitudinal_d_pC_per_N": 7.7, "largest_shear_d_pC_per_N": 9.6, "size_of_hydrostatic_d_pC_per_N": 4.3, "largest_longitudinal_g_mV_m_per_N": 35.5, "largest_thickness_coupling_k2_percent": 2.8, "largest_shear_thickness_coupling_k2_percent": 2.6, "largest_clamped_film_e31f_C_per_m2": 0.8, "largest_harvesting_figure_GPa": 3.1, "e_C_per_m2": {"e11": -0.17, "e12": -0.19, "e13": -0.23, "e14": 0.05, "e15": 0.11, "e16": 0.1, "e21": 0.13, "e22": 0.45, "e23": 0.83, "e24": -0.35, "e25": -0.28, "e26": -0.25, "e31": 0.03, "e32": -0.41, "e33": -0.54, "e34": 0.23, "e35": 0.02, "e36": 0.0}, "d_pC_per_N": {"d11": 0.0, "d12": -0.4, "d13": -0.9, "d14": 0.9, "d15": 1.1, "d16": 1.1, "d21": -2.4, "d22": 0.7, "d23": 5.1, "d24": -6.4, "d25": -3.2, "d26": -2.3, "d31": 2.4, "d32": -1.3, "d33": -3.4, "d34": 4.3, "d35": 0.3, "d36": -0.4}}, "structure": {"cell": {"a": 6.436, "b": 6.451, "c": 6.45, "alpha": 98.64, "beta": 99.85, "gamma": 99.16}, "sites": [["Gd", "1a", 0, 0, 0], ["Gd", "1a", 0.0926, 0.558, 0.254], ["Gd", "1a", 0.5329, 0.3015, 0.1723], ["Gd", "1a", 0.6974, 0.8347, 0.4734], ["Zr", "1a", 0.2514, 0.0898, 0.5564], ["Zr", "1a", 0.3866, 0.6921, 0.8578], ["Zr", "1a", 0.7775, 0.3944, 0.7242], ["O", "1a", 0.0728, 0.6033, 0.895], ["O", "1a", 0.2147, 0.2568, 0.302], ["O", "1a", 0.322, 0.7774, 0.5518], ["O", "1a", 0.3385, 0.0048, 0.9349], ["O", "1a", 0.4441, 0.3763, 0.7714], ["O", "1a", 0.4631, 0.6404, 0.1716], ["O", "1a", 0.5698, 0.1387, 0.4783], ["O", "1a", 0.7074, 0.7452, 0.8079], ["O", "1a", 0.8141, 0.5067, 0.4468], ["O", "1a", 0.8194, 0.2851, 0.0212], ["O", "1a", 0.9794, 0.1396, 0.6794], ["O", "1a", 0.988, 0.8807, 0.3076]], "relaxed_in": "r²SCAN", "starting_structure": "a guess, made by putting other elements into another crystal's structure, and relaxing or resizing it with learned potentials"}, "ground_state": {"method": "r²SCAN", "program": "dft", "energy_above_hull_meV_per_atom": 10, "magnetic_order": "ferrimagnetic"}, "notes_on_the_results": {"notes": ["Elastic constants, with the atoms free and no field: C₁₁ = 288, C₁₂ = 134, C₁₃ = 133, C₂₂ = 268, C₂₃ = 110, C₃₃ = 237, C₄₄ = 75.0, C₅₅ = 89.1 and C₆₆ = 82.3 GPa, among others.", "The longitudinal e is largest in size along (x, y, z) = (0.05, −0.68, 0.73), at −1.20 C/m². Of that, 0.00 comes from the electrons with the atoms held, and −1.20 from the atoms' shifts.", "A plate's most nearly longitudinal thickness vibration has a coupling k² of up to 2.8%, with the plate's normal along (x, y, z) = (0.00, −0.59, 0.81). Along it, the static permittivity with the cell held is 23.5, and the stiffness against stretching is 223 GPa. A shear thickness vibration's k² is up to 2.6%, with the normal along (x, y, z) = (−0.45, −0.77, 0.45). Its motion is along (x, y, z) = (0.52, 0.07, 0.85), with an e of 0.58 C/m² in size and a stiffness at zero field of 64.6 GPa. The static permittivity along that normal is 22.0.", "In a film that its substrate holds in the plane, the transverse coefficient e₃₁,f, which is the charge on its faces for a stretch in the plane, is up to 0.80 C/m² in size, with the film's normal along (x, y, z) = (−0.20, 0.98, −0.06). With that normal, e₃₁,f is +0.80 C/m² for a stretch along (x, y, z) = (−0.34, −0.01, 0.94), against −0.40 for one across that. Of the +0.80, +0.04 comes from the electrons with the atoms held, and +0.76 from the atoms' shifts, to which the vibration at 90 cm⁻¹ (53% Gd, 31% Zr and 16% O, by kinetic energy) gives +0.59. The harvesting figure e₃₁,f²/ε is up to 3.1 GPa, with the normal along (x, y, z) = (0.00, 1.00, 0.03), where the film's relative permittivity is 22.9.", "In size, the largest longitudinal d is 7.7 pC/N, along (x, y, z) = (0.00, −0.61, 0.79). The largest voltage coefficient g of a plate with electrodes on its faces, which is d over the free crystal's permittivity, both along its normal, is 35.5 mV m/N, along (x, y, z) = (0.00, −0.58, 0.81). The largest shear coefficient of any cut is 9.6 pC/N in size, with the field along (x, y, z) = (−0.32, −0.88, 0.35), and the shear in a plane that contains the field. The hydrostatic coefficient, which is the polarisation that an equal pressure on all sides gives, is 4.3 pC/N in size.", "For comparison, the crystal was relaxed again and calculated wholly in PBEsol. Its volume there is 2.0% smaller. That gives a largest longitudinal e of 0.80 C/m² and d of 4.5 pC/N. That relaxation, and any run in PBEsol with phonons or Berry phases, count in this record's times, but not in its values.", "The remaining notes are on the crystal's structure and ground state.", "The crystal lies 10 meV per atom above another structure of this formula, one built by analogy with a form of Y₄Zr₃O₁₂, in space group P-1.", "Its opposed Gd moments are equal, as in an antiferromagnet, and it counts as ferrimagnetic only because no symmetry relates their sites."]}, "run_times": {"this_property": ["r²SCAN finite-difference Γ-point phonons with their ground state (19 atoms, 48 k-points, spin-polarised): 42 min on 16 vCPUs (AMD EPYC).", "r²SCAN single point with Berry-phase polarisation, 128 runs (19 atoms, 4×4×4 k-mesh, spin-polarised): 77 s to 4.2 min each on 16 vCPUs, summing to 3.5 h.", "HSE06 single point (19 atoms, 18 k-points, spin-polarised): 88 s on 16 vCPUs (AMD EPYC).", "HSE06 DFPT permittivity and Born charges with their ground state (19 atoms, 18 k-points, spin-polarised): 11 min on 32 vCPUs (AMD EPYC).", "PBEsol single point (19 atoms, 48 k-points, spin-polarised): 43 s on 4 vCPUs (AMD EPYC).", "PBEsol single point (19 atoms, 168 k-points, spin-polarised): 73 s on 16 vCPUs (Intel Xeon).", "PBEsol relaxation (19 atoms, 48 k-points, spin-polarised, 6 steps): 29 s on 16 vCPUs (AMD EPYC).", "PBEsol single point with band energies, 3 runs (19 atoms, 168 k-points, spin-polarised): from 48 s (bands at 82 k-points) to 91 s (bands at 157 k-points) on 16 vCPUs (AMD EPYC), summing to 3.3 min.", "PBEsol DFPT Γ-point phonons, permittivity and Born charges with their ground state (19 atoms, 48 k-points, 4×4×4 k-mesh for the field's response in a reduced basis, spin-polarised): 24 min on 16 vCPUs (AMD EPYC).", "PBEsol single point with Berry-phase polarisation, 13 runs (19 atoms, 4×4×4 k-mesh, spin-polarised): 65 to 99 s each on 16 vCPUs (AMD EPYC), summing to 18 min.", "Together these used 86 vCPU-hours."]}}